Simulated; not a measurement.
{"formula": "WCo3", "space_group": "P-6m2", "property": "surface energy and work function", "of": {"face": "(1 0 -1 1)", "terminations": ["Co, with Co at 0.22 Å and Co at 1.17 Å beneath it as cut", "W, with Co at 0.14 Å beneath it as cut"]}, "method": {"name": "r²SCAN on a slab", "program": "dft", "known_error": "In our r²SCAN tests on four faces of Fe and Ni, work functions were 0.25 to 1.0 eV too low, and Fe's mean surface energy matched measurement; other magnets' are untested."}, "notes": ["The slab was started in the crystal's magnetic order, and no other was tried at the face.", "The surface stress is rough: in our test on one face of a metal, it went from 0.8 to 1.9 N/m with the mesh and the thickness.", "The moments are sizes, for each element's outermost atoms, however deep those lie. Each is within a sphere whose radius is about 0.4 of its atom's shortest bond, so a change in that bond at the face changes the value by that alone.", "The cut breaks 40.2 Co–Co (2.44 to 2.62 Å), 8.9 W–Co (2.67 Å) and 8.9 W–W (2.62 Å) bonds per nm², for the two new faces together.", "The slab's two sides differ, so its energy and stress are their means, and any pair of numbers is in the order of the terminations.", "The slab is bare and stoichiometric. A learned potential (PET-OMat) chose its cut and starting positions, from which r²SCAN relaxed it, with its middle held. A reconstruction may have been missed, and no other thickness was tried.", "The values leave out spin–orbit coupling.", "The remaining notes are on the crystal's structure and ground state.", "r²SCAN can give a metal moments that are too large, or that the real one lacks, and can choose the wrong order."], "values": {"mean_surface_energy_J_per_m2": 2.22, "work_function_eV": [4.83, 4.46], "mean_tensile_surface_stress_averaged_over_directions_N_per_m": 2.9, "outer_atoms_move_out_from_slab_middle_A": [{"Co": -0.36}, {"W": 0.17}], "moment_within_spheres_of_topmost_atoms_μB": [{"Co": 1.95}, {"Co": 1.92}], "their_moment_within_spheres_in_the_crystal_μB": [{"Co": 1.73}, {"Co": 1.73}]}, "structure": {"cell": {"a": 2.624, "c": 8.227}, "sites": [["W", "1a", 0, 0, 0], ["Co", "1b", 0, 0, 0.5], ["Co", "2h", "1/3", "2/3", 0.2674]], "relaxed_in": "r²SCAN", "starting_structure": "an ordered model of a disordered alloy, made by putting other elements into a structure from the Materials Project or the Crystallography Open Database and relaxing it with the learned potential PET-OMat", "slab": {"atoms": 40, "thickness_A": 11.0, "surface_cell": {"a": 2.62, "b": 17.07, "gamma": 90.0}}}, "ground_state": {"method": "r²SCAN", "program": "dft", "energy_above_hull_meV_per_atom": 305, "magnetic_order": "antiferromagnetic"}, "notes_on_the_results": {"notes": ["Another cut of this face gives 2.24 J/m², as the mean of its two sides.", "The remaining notes are on the crystal's structure and ground state.", "Another structure of this formula, a measured one (COD 1524836) in space group P6_3/mmc, lies 217 meV per atom below the crystal."]}, "run_times": {"this_property": ["The learned potential PET-OMat, first guess at the structure, which DFT may not use (8 atoms): 9 s on 4 vCPUs (Intel Xeon).", "The learned potential PET-OMat, screening and relaxations of candidate slabs, 3 runs (at most 96 atoms): from 38 s (1 face) to 3.9 min (13 faces) on 16 vCPUs, summing to 7.2 min.", "r²SCAN relaxation in a fixed cell, 4 runs (spin-polarised, cell with vacuum): from 12 s (8 atoms, 196 k-points, 4 steps) to 5.9 min (40 atoms, 42 k-points, 7 steps) on 16 vCPUs (AMD EPYC), summing to 14 min.", "r²SCAN single point (8 atoms, 441 k-points, spin-polarised, cell with vacuum): 41 s on 4 vCPUs (AMD EPYC).", "r²SCAN single point, 6 runs (spin-polarised): from 19 s (8 atoms, 1,764 k-points) to 4.2 min (40 atoms, 84 k-points, cell with vacuum) on 16 vCPUs (AMD EPYC), summing to 14 min.", "Together these used 9.3 vCPU-hours.", "These runs were for 4 cuts of its faces together."]}}